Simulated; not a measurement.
{"formula": "HfSiO4", "space_group": "I4_1/a", "property": "band gap under pressure", "method": {"name": "r²SCAN, from cells of slightly less and more volume with the shape and atoms relaxed, at 0 K", "program": "dft", "known_error": "In our tests of r²SCAN on nine mostly stiff crystals without moments, the gap's dE/d ln V was on average 1.0 eV from the measured one and its dE/dP 7 meV per GPa, though a soft crystal's error per GPa can be many times that."}, "notes": ["The slopes leave out spin–orbit coupling, which can change them.", "The remaining notes are on the crystal's structure and ground state.", "The gap in r²SCAN is typically 20 to 30% too narrow, by our tests."], "structure": {"origin_choice": 2, "cell": {"a": 4.72, "c": 10.461}, "sites": [["Hf", "4a", 0, 0.25, 0.125], ["Si", "4b", 0, 0.25, 0.625], ["O", "16f", 0.1577, 0.0103, 0.2975]], "relaxed_in": "r²SCAN", "starting_structure": "a calculated one from the Alexandria database"}, "values": {"gap_slope_with_pressure_meV_per_GPa": 15.5, "gap_slope_with_log_volume_eV": -3.92, "least_direct_gap_slope_with_log_volume_eV": -3.06, "hydrostatic_bulk_modulus_GPa": 254}, "ground_state": {"method": "r²SCAN", "program": "dft", "energy_above_hull_meV_per_atom": 71, "band_gap_eV": 5.47, "band_gap_with_spin_orbit_eV": 5.45, "magnetic_order": "none"}, "notes_on_the_results": {"notes": ["With 2% less and more volume (steps of 0.02 in ln V), and the shape and atoms relaxed, the pressure changes by +5.33 and −4.82 GPa, which is a bulk modulus of 254 GPa. Each 1% of volume changes a by 0.26% and c by 0.48%.", "The r²SCAN gap changes by +80 meV when squeezed and by −77 meV when stretched, so dE/d ln V is −3.92 eV and dE/dP is 15.5 meV per GPa.", "The least direct gap changes by +62 meV when squeezed and by −60 meV when stretched, so its dE/d ln V is −3.06 eV and its dE/dP is 12.1 meV per GPa.", "The remaining notes are on the crystal's structure and ground state.", "The crystal lies 71 meV per atom above another structure of this formula, a measured one (COD 9000852) in space group I4_1/amd."]}, "run_times": {"this_property": ["r²SCAN relaxation in a fixed cell, 5 runs (12 atoms, 432 k-points): from 9 s (1 step) to 11 s (3 steps) on 16 vCPUs (AMD EPYC), summing to 47 s.", "r²SCAN single point with band energies, 3 runs (12 atoms, 75 k-points, bands at 36 k-points): 8 to 9 s each on 4 vCPUs (AMD EPYC), summing to 25 s.", "Together these used 14 vCPU-minutes."]}}